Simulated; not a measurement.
{"formula": "NbFe4Ag", "space_group": "F-43m", "property": "electric field gradients and quadrupole couplings", "method": {"name": "r²SCAN", "program": "dft", "known_error": "In our tests on 74 crystals, none a known magnet or with a U, 83 quadrupole couplings lay typically 10% from the measured ones, but small ones can be far off, and in four salts with nearly degenerate d orbitals Fe's Mössbauer splittings were mostly 1.6 to 3 times too large."}, "notes": ["The gradients are for atoms at rest. Vzz is the tensor's principal value of largest size.", "The gradients are those of the magnetic state, whose order, uneven filling of the orbitals or slight distortion can give a site a gradient or an asymmetry that the structure's symmetry forbids. Where it makes a site's atoms differ, the largest is given.", "The remaining notes are on the crystal's structure and ground state.", "r²SCAN puts the magnetic metals Cr, Fe and Co too low in energy beside many of their compounds, so one that has been made can seem unstable, most of all where that element is among its competing phases.", "r²SCAN can give a metal moments that are too large, or that the real one lacks, and can choose the wrong order."], "structure": {"cell": {"a": 6.884}, "sites": [["Nb", "4a", 0, 0, 0], ["Fe", "16e", 0.6261, 0.6261, 0.6261], ["Ag", "4c", 0.25, 0.25, 0.25]], "relaxed_in": "r²SCAN", "starting_structure": "a calculated one from the Alexandria database"}, "values": {"sites": {"Nb": {"Vzz_1e21_V_per_m2": 0.0}, "Fe": {"Vzz_1e21_V_per_m2": -7.91, "asymmetry": 0.0, "Vzz_axis": "along ⟨111⟩"}, "Ag": {"Vzz_1e21_V_per_m2": 0.0}}}, "ground_state": {"method": "r²SCAN", "program": "dft", "energy_above_hull_meV_per_atom": 131, "magnetic_order": "ferrimagnetic"}, "notes_on_the_results": {"notes": ["Among the atoms of Fe, Vzz lies along 4 different directions.", "By Löwdin's projections, Fe's d orbitals hold 6.78 electrons, and dxy + dx²−y² − (dxz + dyz)/2 − dz² is −0.15, with z along the axis of Vzz. These counts move charge from anions to cations, so they compare only between sites with like neighbours, and to about 0.03 electron. A positive imbalance makes Vzz more positive, but uneven p orbitals, which aren't counted, often outweigh it."]}, "run_times": {"this_property": ["r²SCAN single point with electric field gradients (6 atoms, 17×17×17 k-mesh, spin-polarised): 24 s on 16 vCPUs (AMD EPYC).", "r²SCAN single point with electric field gradients (6 atoms, 13×13×13 k-mesh, spin-polarised): 2.2 min on 4 vCPUs (Intel Xeon).", "r²SCAN single point (6 atoms, 10×10×10 k-mesh, spin-polarised): 86 s on 4 vCPUs (Intel Xeon).", "Together these used 21 vCPU-minutes."]}}